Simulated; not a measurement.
{"formula": "RbMnPuCl6", "space_group": "P-31c", "property": "Bader charges", "method": {"name": "r²SCAN+U (U = 1.7 eV on Mn and 1 eV on Pu), with Bader's analysis of the density", "program": "our DFT code", "known_error": "In our tests on over 100 crystals, our DFT code's and VASP's mean charges of an element differed by 0.01 e in the median, and by about 0.3 e at most, in perchlorates, where our DFT code's match a calculation with all the electrons."}, "notes": ["A Bader charge is not an oxidation state: in a salt it's usually smaller, and in an alloy it also counts how the atoms share the space.", "Our own script averages the atoms' charges, and gives any maximum of the density on a bond between two like atoms of a non-metal or metalloid to those atoms.", "The values leave out spin–orbit coupling.", "The remaining notes are on the crystal's structure and ground state.", "In our tests on five chlorides and bromides, the gap in r²SCAN with a U was up to 1.5 eV too narrow.", "With spin–orbit coupling a gap in r²SCAN+U is usually too narrow, so it needn't be nearer the real one than the gap without.", "r²SCAN+U can choose the wrong magnetic order, or give one to a crystal that really has none."], "caution": "The crystal's structure or ground state is in some doubt; see the notes after the results.", "structure": {"cell": {"a": 6.913, "c": 14.297}, "sites": [["Rb", "2b", 0, 0, 0], ["Mn", "2c", "1/3", "2/3", 0.25], ["Pu", "2d", "2/3", "1/3", 0.25], ["Cl", "12i", 0.0195, 0.3796, 0.1459]], "relaxed_in": "r²SCAN+U (U = 1.7 eV on Mn and 1 eV on Pu)", "starting_structure": "a calculated one from the Alexandria database"}, "values": {"mean_charges_e": {"Rb": 0.9, "Mn": 1.47, "Pu": 2.07, "Cl": -0.74}, "mean_basin_volumes_Å3": {"Rb": 29.6, "Mn": 11.5, "Pu": 20.7, "Cl": 34.6}}, "ground_state": {"method": "r²SCAN+U", "program": "our DFT code", "energy_above_hull_meV_per_atom": 22, "magnetic_order": "antiferromagnetic"}, "notes_on_the_results": {"notes": ["The basins leave out 9% of the cell, where the density is under 0.001 electrons per bohr³.", "The remaining notes are on the crystal's structure and ground state.", "The ground state's moments on plutonium are the spins alone, without the orbital moments that spin–orbit coupling brings. The real moments on plutonium, and their order, may be quite different, or they may vanish.", "An order of the f orbitals shifts atoms by up to 0.02 Å, which is averaged out in the structure that is given."]}, "run_times": {"this_property": ["Our DFT code, r²SCAN+U single point with Bader charges (18 atoms, 75 k-points, spin-polarised): 84 s on 16 vCPUs (AMD EPYC)."]}}